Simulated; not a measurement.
{"formula": "CsInCl3", "space_group": "I4/m", "property": "relaxed structure and ground state", "method": {"name": "r²SCAN+rVV10", "program": "dft", "in_general": "The crystal is relaxed with density functional theory in a plane-wave PAW code, using r²SCAN+rVV10, with spin. That is r²SCAN, a meta-GGA functional, with the nonlocal rVV10 term for dispersion forces. DFT starts from a learned potential's guess (PET-MAD or PET-OMat) where that lies near the starting structure, and from the starting structure too where the guess goes far. A few collinear magnetic orders are tried wherever a moment survives, and the relaxation keeps the starting symmetry unless such an order lowers it. All this is at 0 K, for perfectly ordered crystals, without zero-point energy, spin–orbit coupling or a Hubbard U."}, "structure": {"cell": {"a": 16.86, "c": 10.983}, "sites": [["Cs", "4d", 0, 0.5, 0.25], ["Cs", "16i", 0.1095, 0.2113, 0.2206], ["In", "2a", 0, 0, 0], ["In", "2b", 0, 0, 0.5], ["In", "8h", 0.0915, 0.6927, 0], ["In", "8h", 0.2451, 0.4165, 0], ["Cl", "4e", 0, 0, 0.2704], ["Cl", "8h", 0.048, 0.8358, 0], ["Cl", "8h", 0.0513, 0.3523, 0], ["Cl", "8h", 0.1368, 0.5521, 0], ["Cl", "8h", 0.2349, 0.7394, 0], ["Cl", "8h", 0.3631, 0.5619, 0], ["Cl", "16i", 0.0929, 0.698, 0.2328]], "relaxed_in": "r²SCAN+rVV10", "starting_structure": "a calculated one from the Open Quantum Materials Database", "before_relaxation": {"space_group": "I4/m", "cell": {"a": 17.144, "c": 11.125}, "sites": [["Cs", "4d", 0, 0.5, 0.25], ["Cs", "16i", 0.1081, 0.2121, 0.2206], ["In", "2a", 0, 0, 0], ["In", "2b", 0, 0, 0.5], ["In", "8h", 0.0928, 0.6943, 0], ["In", "8h", 0.244, 0.4163, 0], ["Cl", "4e", 0, 0, 0.2711], ["Cl", "8h", 0.0482, 0.8363, 0], ["Cl", "8h", 0.0486, 0.351, 0], ["Cl", "8h", 0.1374, 0.5544, 0], ["Cl", "8h", 0.2351, 0.7421, 0], ["Cl", "8h", 0.3642, 0.5626, 0], ["Cl", "16i", 0.0942, 0.6995, 0.2325]]}}, "values": {"volume_Å3_per_atom": 31.22, "density_g_per_cm3": 3.77, "formation_energy_eV_per_atom": -1.795, "cohesive_energy_eV_per_atom": 3.27, "band_gap_eV": 2.09, "least_direct_gap_eV": 2.2, "magnetic_order": "none"}, "notes_on_the_results": {"notes": ["Relaxed CsInCl₃: space group I4/m, 50 atoms in the primitive cell, 31.22 Å³ per atom, 3.77 g/cm³", "Neighbours: Cs1 has 12 Cl (8 at 3.69 and 4 at 3.81 Å) [CsCl₁₂ cuboctahedron]. Cs2 has 11 Cl at 3.41 to 4.11 Å. In1 has 6 Cl (4 at 2.88 and 2 at 2.97 Å) [InCl₆ octahedron]. In2 and In3 have 6 Cl at 2.49 to 2.56 Å [InCl₆ octahedron]. In4 has 7 Cl at 2.93 to 3.44 Å [distorted InCl₇ pentagonal bipyramid]. Cl1, Cl2, Cl4 and Cl7 have 2 In (1 at 2.49 to 2.56 and 1 at 2.88 to 3.04 Å) (159 to 180° apart) and 4 Cs at 3.66 to 4.11 Å. Cl3 has 2 In at 2.52 and 3.44 Å and 4 Cs (2 at 3.53 and 2 at 3.81 Å). Cl5 has 2 In at 2.54 and 3.07 Å (167° apart) and 4 Cs (2 at 3.54 and 2 at 3.88 Å). Cl6 has 3 In (1 at 2.53, 1 at 3.16 and 1 at 3.38 Å) and 2 Cs at 3.41 Å.", "Formation energy: −1.795 eV per atom, from bcc Cs (space group Im-3m), fcc In (space group Fm-3m) and Cl₂ molecules.", "Magnetism: no moments survive from a start with parallel spins.", "Band gap (r²SCAN+rVV10): 2.09 eV, indirect, from the zone-boundary point k = (0.5, 0.5, 0) to the zone-boundary point k = (0.5, 0, 0.5). The least direct gap is 2.20 eV, at the zone-boundary point k = (0.5, 0, 0.5). Here k is in the reciprocal axes of the conventional cell."]}, "run_times": {"this_calculation": ["The learned potential PET-MAD, first guess at the structure, which DFT may not use (50 atoms): 18 s on 4 vCPUs (AMD EPYC).", "r²SCAN+rVV10 single point (50 atoms, 2×2×2 k-mesh, spin-polarised): 17 s on 16 vCPUs (AMD EPYC).", "r²SCAN+rVV10 relaxation, 2 runs (50 atoms): 30 s (2×2×2 k-mesh, 8 steps) and 35 s (45 k-points, 2 steps) on 16 vCPUs (AMD EPYC).", "r²SCAN+rVV10 single point with band energies, 2 runs (50 atoms, 3×3×3 k-mesh): 44 s (bands at 34 k-points) and 96 s (bands at 38 k-points) on 16 vCPUs (AMD EPYC).", "Together these used 60 vCPU-minutes."]}}